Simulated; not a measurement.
{"formula": "Mg3Co3Si8", "space_group": "F-43m", "property": "electric field gradients and quadrupole couplings", "method": {"name": "r²SCAN", "program": "dft", "known_error": "In our tests on 74 crystals, 83 quadrupole couplings of various elements lay typically 10% from the measured ones, and within 25% four times in five, though small ones can be far off."}, "notes": ["The gradients are for atoms at rest. Vzz is the tensor's principal value of largest size. A coupling is the size of eQVzz/h, for the isotope's tabulated quadrupole moment Q (Stone, IAEA, INDC(NDS)-0833, 2021). A site's number counts its element's sites in the structure's order.", "The remaining notes are on the crystal's structure and ground state.", "r²SCAN puts the magnetic metals Cr, Fe and Co too low in energy beside many of their compounds, so one that has been made can seem unstable, most of all where that element is among its competing phases."], "values": {"sites": {"Mg1": {"Vzz_1e21_V_per_m2": 0.0}, "Mg2": {"Vzz_1e21_V_per_m2": 0.0}, "Mg3": {"Vzz_1e21_V_per_m2": 0.79, "asymmetry": 0.0, "isotope": "25Mg", "quadrupole_coupling_size_MHz": 3.82, "highest_NQR_line_MHz": 1.15}, "Co": {"Vzz_1e21_V_per_m2": 2.38, "asymmetry": 0.02, "Vzz_axis": "along ⟨110⟩", "isotope": "59Co", "quadrupole_coupling_size_MHz": 24.2, "highest_NQR_line_MHz": 5.19}, "Si1": {"Vzz_1e21_V_per_m2": 4.47, "asymmetry": 0.0}, "Si2": {"Vzz_1e21_V_per_m2": 4.48, "asymmetry": 0.51}}}, "structure": {"cell": {"a": 11.716}, "sites": [["Mg", "4a", 0, 0, 0], ["Mg", "4c", 0.25, 0.25, 0.25], ["Mg", "16e", 0.6475, 0.6475, 0.6475], ["Co", "24f", 0.2536, 0, 0], ["Si", "16e", 0.4247, 0.4247, 0.4247], ["Si", "48h", 0.1766, 0.1766, 0.021]], "relaxed_in": "r²SCAN", "starting_structure": "a guess, made by putting other elements into another crystal's structure, and relaxing or resizing it with learned potentials"}, "ground_state": {"method": "r²SCAN", "program": "dft", "energy_above_hull_meV_per_atom": 96, "magnetic_order": "none"}, "notes_on_the_results": {"notes": ["Among the atoms of Co, Vzz lies along 6 different directions.", "By Löwdin's projections, Co's d orbitals hold 8.13 electrons, and dxy + dx²−y² − (dxz + dyz)/2 − dz² is +0.14, with z along the axis of Vzz. These counts move charge from anions to cations, so they compare only between sites with like neighbours, and to about 0.03 electron. A positive imbalance makes Vzz more positive, but uneven p orbitals, which aren't counted, often outweigh it.", "At Mg3, Si1 and Si2, a coarser mesh of k-points may change the gradient by up to a quarter, or by 0.04 × 10²¹ V/m² where it is small.", "The remaining notes are on the crystal's structure and ground state.", "The ground state's Fermi level lies about 0.5 eV below a gap of about 0.3 eV, with 2 holes between them for every 28 atoms."]}, "run_times": {"this_property": ["r²SCAN single point with electric field gradients (28 atoms, 7×7×7 k-mesh): 7 s on 16 vCPUs (AMD EPYC).", "r²SCAN single point with electric field gradients (28 atoms, 5×5×5 k-mesh): 36 s on 4 vCPUs (Intel Xeon).", "r²SCAN single point (28 atoms, 6×6×6 k-mesh): 60 s on 4 vCPUs (Intel Xeon).", "Together these used 8.3 vCPU-minutes."]}}